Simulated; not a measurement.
{"film": "amorphous In–Zn oxide (In:Zn = 1:5)", "defect": "one added H", "series": "Added H atoms in amorphous In–Zn oxide (In:Zn = 1:5), from site to site", "method": "Plane-wave PAW DFT in our DFT code, at the one k-point (¼, ¼, ¼) and at the film's own fixed lattice. r²SCAN found the structures, with the middle of a smooth cutoff at 330 eV in the searches and then at 540 eV. HSE06, DD-PBE0 and HISS are single points at those structures, at 510 eV. DD-PBE0 has 1/ε∞ = 0.253 of exact exchange, by the film's calculated ε∞, and HISS is a double range-separated hybrid. An even number of electrons was relaxed without spin, and then tested for a lower magnetic state in r²SCAN, but in the hybrids only at saddles with a narrow gap. \"HSE06, relaxed\" is no single point, but has each structure converged again in HSE06. At each charge DFT relaxed starting structures about the site, and for a full shell that stayed there a learned potential proposed more. The lowest form at the site was taken, which needn't be the lowest in the cell. Where hops were searched, it then settled, step by step, into any lower minimum that it reaches with its electrons kept, either over less than 0.2 eV or, if that minimum is no hop away, by a way no higher than its lowest hop. Values are for the settled form unless they say otherwise. H was searched throughout one sphere, of radius 3.5 Å about an O, so its forms lie at different places. At +1 it's a hydroxyl. At −1 it was searched as H⁻ on metal, and separately as a hydroxyl beside two electrons that metals trap within 4.2 Å of the H, and a level takes the lower of those in each method unless it says otherwise. That second search mostly began by drawing two metals together as the O between them made way. It had no learned potential, hops or settling, so how fast its form arises is unknown, and charge 0 wasn't started from it. A hop moves an O or H by over 1.5 Å to another site, or changes what an H is bonded to. It keeps any trapped electrons at every minimum and saddle on its way, and in r²SCAN has a barrier back of at least 0.15 eV. Its barrier is r²SCAN's highest saddle over the start, with no zero-point energy or correction for images. Where it has several, those within 0.1 eV of that one were tested too, and some lower ones, as where its prefactor is large. Its rate adds the waiting time over any of them that lengthens the wait by a quarter or more in some method. An untested one may still be the slowest. A rate is along that one way, and counts no time in any minimum but the start. A hop's end may fall further. A single hop may be undone, so these aren't the activation energies of diffusion. Climbing-image nudged elastic bands (NEBs) ran towards the likeliest neighbouring minima. A saddle was sought at each hump, and any that converged was relaxed down both sides, until saddles, or NEBs with no hump, joined the two ends, or a few rounds had run. The lowest hops found are given, with each sort of end in turn. Rates are from harmonic transition-state theory with quantum modes and no thermal expansion, times Skodje and Truhlar's tunnelling factor for a parabolic barrier. A prefactor is one saddle's rate divided by exp(−barrier/kT), so it includes the zero-point energy, which the barrier leaves out. Every method's rate has r²SCAN's prefactor, in which any other mode within 15 cm⁻¹ of zero counts as 15. The modes are the whole cell's, at the lower cutoff. Structures and charges are r²SCAN's. In, Ga and Zn count as bonded to O within 2.65, 2.35 and 2.5 Å, and to H within 2.45, 2.2 and 2.25. A bond to O is broken or made if it passes that by 0.15 Å on both sides. Coordinates are in Å from the O, the vacant site, the H or the middle of two H.", "film's_making": "The film is modelled by 6 cubic, periodic and stoichiometric cells of 150 atoms, with no surface and no hydrogen of their own. A learned potential cooled each from a melt, at 30 K/ps from 1,900 to 700 K, at no pressure. Most compositions were cooled more slowly, but those like this one then tend to crystallise. 2 more of this film's cells were dropped for beginning to crystallise. r²SCAN relaxed the cells to zero pressure, though a cube keeps a shear stress of about 1 GPa, and aged them: it put a vacancy (neutral, and +2) or a proton at each O, or a hydride beside each metal atom, relaxed, undid that and relaxed again, and kept any form that was over 0.04 eV lower with no O–O or metal–metal bond. A wider search can still find lower ones. A sputtered or ALD film isn't made so, and its structure may differ.", "known_errors": "At 34 sites r²SCAN's search was repeated with twice the effort and another seed. Of their 50 lowest barriers, 37 stayed within 0.05 eV. The rest moved by a median of 24%, and three several-fold, mostly as the defect began in another form. At the full cutoff and with opposite finite differences, 12 hops' r²SCAN prefactors moved by 0.08 of a decade (root mean square; 20%), but the harmonic approximation itself wasn't tested. Converged again in cells eight times as large, in r²SCAN at the lower cutoff, 61 barriers moved by 0.10 eV (root mean square; 12% of their mean), and most where the defect rearranges the film widely. Nine more had saddles whose filled level lay over r²SCAN's conduction edge or within 0.3 eV of it, and at least four of those ionised. Even with their electrons kept at the defect, the nine fell by 25% on average (17% in HSE06 at those structures), and two by over 75%. At the same structures, 31 r²SCAN barriers differed in VASP by 0.05 eV (root mean square; 6%). Against the RPA at the same structures, 36 barriers of defects with H were on average 12% lower in r²SCAN, and 7 to 8% in HSE06 and DD-PBE0, while HISS's scattered by 12%. For 24 of bare vacancies, the root mean square difference was 5% in HSE06 and DD-PBE0, 10% in r²SCAN and 14% in HISS. ", "lab_check": "We found no measurement of single hops in a film, or of H⁻'s, so only H⁺'s long-range diffusion was tested. For H⁺ in crystalline In₂O₃, HSE06's diffusivity at 450 °C was 6 times the measured one, within our bar of 30 times, but its activation energy was 44% (0.21 eV) too high, which misses our bar of 25%. In amorphous InGaZnO₄, HSE06's diffusivity (a geometric mean of eight cells) was off from four measured ones by a factor of 12 (from the logarithms' root mean square), within the bar of 30, being about 12 times too low at 100 °C and 19 times too high at 400. Its activation energy was 54% (0.44 eV) over the slope through those four, which misses the bar of 25%, and the other methods' were 46 to 68% over. The search was widened after the first comparison, in which HSE06 had a factor of 14 and 61%. The four are from one study, by way of a later paper's figure, of films rich in H whose ratio we took to be 1:1:1, and don't lie on one line: deuterium's slope up to 200 °C is 0.89 eV, and H's from 300 °C is 1.29. In crystalline ZnO, where we set no bar as measured slopes disagree, HSE06's diffusivity at 300 °C was about 85 times two measured ones, which traps may lower. Models of films' anneals and transistors' drift that were built on like calculations have missed their tests against measurements.", "cell": {"atoms": "In12 Zn60 O78", "side_Å": 12.18, "film's_density_g/cm³": 5.92}, "site": "cell 5, site 104, an O that was chosen at random, apart from its cell's others", "charges": [{"charge": "+1", "start": {"hydrogen_is": "a hydroxyl", "hydrogen": [{"nearest_O_Å": 0.997, "next_O_Å": 1.73, "between_those_O_Å": 2.66, "nearest_O's_metals": "Zn at 1.99 Å (4 O), Zn at 2.15 Å (4 O), Zn at 2.18 Å (5 O)", "Bader_charge_e": 0.6}]}, "search": "32 relaxations at neighbouring places, 41 NEBs and 57 saddles", "hops": [{"hop": "the proton moves to another O", "saddles_on_the_way": 4, "H_moves_Å": [3.32], "film's_change": {"furthest_move": "Zn by 1.32 Å", "move_over_0.5_Å": "2 Zn and 2 O", "bonds_broken": "4 Zn–O", "bonds_made": "3 Zn–O"}, "saddle": {"its_unstable_mode_moves_most": "H", "hydrogen": [{"nearest_O_Å": 1.141, "next_O_Å": 1.34, "between_those_O_Å": 2.48, "nearest_O's_metals": "Zn at 1.95 Å (4 O), Zn at 1.98 Å (4 O), Zn at 2.01 Å (4 O)", "Bader_charge_e": 0.62}], "atoms_within_3.5_Å_of_the_moving_H_xyz": "H 0.00 0.00 0.00; O -0.36 -0.50 0.96; O 0.34 0.65 -1.12; Zn -1.92 0.58 1.41; Zn -1.36 0.82 -1.87; Zn 1.62 1.85 -0.43; O 0.34 -2.46 -0.76; Zn -0.93 -2.37 0.68; Zn 0.86 -0.75 2.54; O 2.78 0.30 -0.04; In 2.20 -1.72 -0.19; O -2.68 1.01 -0.39; O -1.96 -1.08 -2.24; O 0.82 1.13 3.01; Zn -0.30 -2.04 -2.59; Zn -3.08 -1.25 -0.68; O -1.53 2.54 1.66", "imaginary_wavenumber_cm⁻¹": 497}, "end": {"hydrogen_is": "a hydroxyl", "hydrogen": [{"nearest_O_Å": 0.967, "next_O_Å": 2.5, "between_those_O_Å": 3.28, "nearest_O's_metals": "Zn at 1.99 Å (4 O), Zn at 2.04 Å (4 O), Zn at 2.05 Å (4 O)", "Bader_charge_e": 0.57}]}, "end_over_the_start_eV": {"r²SCAN": 0.04, "HSE06": 0.08, "DD-PBE0": 0.08, "HISS": -0.03, "HSE06, relaxed": 0.08}, "barrier_eV": {"r²SCAN": 0.74, "HSE06": 0.84, "DD-PBE0": 0.84, "HISS": 0.86, "HSE06, relaxed": 0.84}, "barrier's_range_across_methods": {"eV": 0.12, "percent_of_their_mean": 15}, "zero-point_change_eV": -0.08, "rates": {"100 °C": {"prefactor_THz": 64.0, "log10_of_the_rate_per_second": {"r²SCAN": 3.8, "HSE06": 2.4, "DD-PBE0": 2.4, "HISS": 2.2, "HSE06, relaxed": 2.4}, "range_in_decades": 1.7, "H's_rate_over_D's": 3.0}, "250 °C": {"prefactor_THz": 29.0, "log10_of_the_rate_per_second": {"r²SCAN": 6.4, "HSE06": 5.4, "DD-PBE0": 5.3, "HISS": 5.2, "HSE06, relaxed": 5.3}, "range_in_decades": 1.2, "H's_rate_over_D's": 2.2}, "400 °C": {"prefactor_THz": 19.0, "log10_of_the_rate_per_second": {"r²SCAN": 7.7, "HSE06": 7.0, "DD-PBE0": 6.9, "HISS": 6.8, "HSE06, relaxed": 7.0}, "range_in_decades": 0.9, "H's_rate_over_D's": 1.9}}}, {"hop": "the proton moves to another O", "saddles_on_the_way": 3, "H_moves_Å": [3.18], "film's_change": {"furthest_move": "O by 0.50 Å", "bonds_broken": "1 Zn–O"}, "saddle": {"its_unstable_mode_moves_most": "H", "hydrogen": [{"nearest_O_Å": 1.191, "next_O_Å": 1.28, "between_those_O_Å": 2.47, "nearest_O's_metals": "Zn at 1.98 Å (4 O), Zn at 2.00 Å (4 O), Zn at 2.02 Å (4 O)", "Bader_charge_e": 0.59}], "atoms_within_3.5_Å_of_the_moving_H_xyz": "H 0.00 0.00 0.00; O -0.04 -0.85 -0.83; O 0.11 1.01 0.79; Zn 0.33 1.77 -1.06; Zn -0.99 -1.96 0.55; Zn 1.95 -1.01 -0.89; Zn -1.81 1.20 1.10; O 2.20 1.03 -1.00; O -2.45 -0.74 0.77; Zn 2.45 1.16 1.02; Zn -0.84 -1.05 -2.63; O 2.53 -1.49 0.88; O -0.17 -2.25 2.34; O -2.54 2.01 -0.53; O -0.63 1.68 -2.77; Zn 0.35 1.47 3.02", "imaginary_wavenumber_cm⁻¹": 933}, "end": {"hydrogen_is": "a hydroxyl", "hydrogen": [{"nearest_O_Å": 0.987, "next_O_Å": 1.88, "between_those_O_Å": 2.84, "nearest_O's_metals": "Zn at 1.98 Å (4 O), Zn at 2.05 Å (4 O), Zn at 2.08 Å (4 O)", "Bader_charge_e": 0.58}]}, "end_over_the_start_eV": {"r²SCAN": 0.72, "HSE06": 0.75, "DD-PBE0": 0.76, "HISS": 0.78, "HSE06, relaxed": 0.75}, "barrier_eV": {"r²SCAN": 0.87, "HSE06": 0.92, "DD-PBE0": 0.93, "HISS": 1.02, "HSE06, relaxed": 0.92}, "barrier's_range_across_methods": {"eV": 0.15, "percent_of_their_mean": 16}, "zero-point_change_eV": -0.13, "rates": {"100 °C": {"prefactor_THz": 650.0, "log10_of_the_rate_per_second": {"r²SCAN": 3.0, "HSE06": 2.3, "DD-PBE0": 2.2, "HISS": 1.0, "HSE06, relaxed": 2.4}, "range_in_decades": 2.0, "H's_rate_over_D's": 2.6}, "250 °C": {"prefactor_THz": 250.0, "log10_of_the_rate_per_second": {"r²SCAN": 6.0, "HSE06": 5.5, "DD-PBE0": 5.4, "HISS": 4.6, "HSE06, relaxed": 5.5}, "range_in_decades": 1.4, "H's_rate_over_D's": 2.2}, "400 °C": {"prefactor_THz": 150.0, "log10_of_the_rate_per_second": {"r²SCAN": 7.7, "HSE06": 7.3, "DD-PBE0": 7.2, "HISS": 6.6, "HSE06, relaxed": 7.3}, "range_in_decades": 1.1, "H's_rate_over_D's": 1.9}}}, {"hop": "the proton moves to another O", "saddles_on_the_way": 1, "H_moves_Å": [2.43], "film's_change": {"furthest_move": "Zn by 0.68 Å", "move_over_0.5_Å": "1 Zn and 2 O", "bonds_broken": "3 Zn–O", "bonds_made": "2 Zn–O"}, "saddle": {"its_unstable_mode_moves_most": "H", "hydrogen": [{"nearest_O_Å": 1.221, "next_O_Å": 1.27, "between_those_O_Å": 2.48, "nearest_O's_metals": "Zn at 1.94 Å (4 O), Zn at 2.22 Å (5 O), In at 2.22 Å (6 O)", "Bader_charge_e": 0.6}], "atoms_within_3.5_Å_of_the_moving_H_xyz": "H 0.00 0.00 0.00; O 1.11 0.52 0.00; O -1.02 -0.74 -0.10; Zn 1.31 -1.69 -0.14; Zn 0.53 1.77 -1.37; Zn -0.85 -0.94 2.01; Zn -1.08 -1.20 -2.13; O 0.90 -1.54 -2.11; O 0.82 -1.92 1.83; O -0.68 1.03 2.52; Zn -1.26 2.49 1.30; Zn -2.96 -1.20 0.02; O -1.06 1.76 -2.49; O -0.24 3.27 -0.24; Zn 1.28 1.38 2.72; In 3.32 0.67 0.17", "imaginary_wavenumber_cm⁻¹": 1134}, "end": {"hydrogen_is": "a hydroxyl", "hydrogen": [{"nearest_O_Å": 0.972, "next_O_Å": 2.17, "between_those_O_Å": 3.14, "nearest_O's_metals": "Zn at 1.98 Å (4 O), In at 2.17 Å (6 O), Zn at 2.20 Å (6 O)", "Bader_charge_e": 0.57}]}, "end_over_the_start_eV": {"r²SCAN": 0.51, "HSE06": 0.57, "DD-PBE0": 0.57, "HISS": 0.55, "HSE06, relaxed": 0.57}, "barrier_eV": {"r²SCAN": 0.9, "HSE06": 0.99, "DD-PBE0": 1.0, "HISS": 1.09, "HSE06, relaxed": 0.99}, "barrier's_range_across_methods": {"eV": 0.19, "percent_of_their_mean": 19}, "zero-point_change_eV": -0.16, "rates": {"100 °C": {"prefactor_THz": 4200.0, "log10_of_the_rate_per_second": {"r²SCAN": 3.5, "HSE06": 2.2, "DD-PBE0": 2.1, "HISS": 0.9, "HSE06, relaxed": 2.2}, "range_in_decades": 2.6, "H's_rate_over_D's": 6.2}, "250 °C": {"prefactor_THz": 830.0, "log10_of_the_rate_per_second": {"r²SCAN": 6.3, "HSE06": 5.4, "DD-PBE0": 5.3, "HISS": 4.4, "HSE06, relaxed": 5.3}, "range_in_decades": 1.9, "H's_rate_over_D's": 3.3}, "400 °C": {"prefactor_THz": 390.0, "log10_of_the_rate_per_second": {"r²SCAN": 7.9, "HSE06": 7.2, "DD-PBE0": 7.1, "HISS": 6.4, "HSE06, relaxed": 7.1}, "range_in_decades": 1.4, "H's_rate_over_D's": 2.5}}}], "notes": ["It also shifts to and from a neighbouring place, over less than 0.2 eV and with too low a barrier back to count as a hop."]}, {"charge": "−1", "start": {"hydrogen_is": "H on metal", "hydrogen": [{"nearest_O_Å": 2.492, "its_metals": "Zn at 1.71 Å (3 O), In at 1.87 Å (4 O)", "Bader_charge_e": -0.44}]}, "search": "22 relaxations at neighbouring places, 13 NEBs and 16 saddles", "ionising": "It can give electrons to the conduction band, as it becomes a hydroxyl. In r²SCAN the lowest such way found has its top 1.17 eV over the start. That is only an upper bound, and has no rate, since the band lies well over its true edge at this k-point.", "hops": [{"hop": "H moves among the metals", "saddles_on_the_way": 1, "H_moves_Å": [3.77], "film's_change": {"furthest_move": "O by 1.37 Å", "move_over_0.5_Å": "5 O, 2 Zn and 1 In", "bonds_broken": "1 In–O and 5 Zn–O", "bonds_made": "1 In–O and 3 Zn–O"}, "saddle": {"its_unstable_mode_moves_most": "H", "hydrogen": [{"nearest_O_Å": 2.208, "its_metals": "Zn at 1.69 Å (4 O), Zn at 1.72 Å (4 O), Zn at 2.03 Å (4 O), In at 2.40 Å (5 O)", "Bader_charge_e": -0.43}], "atoms_within_3.5_Å_of_the_moving_H_xyz": "H 0.00 0.00 0.00; Zn -0.11 -1.67 -0.23; Zn 1.02 0.30 1.35; Zn 0.86 0.83 -1.64; O -2.14 -0.55 0.09; O 1.88 1.42 -0.12; In -1.81 1.57 0.06; O 0.53 -1.05 -2.10; O -0.62 1.44 1.82; O 1.63 -1.66 1.01; O -1.19 1.20 -1.94; Zn -2.17 -0.64 -1.93", "imaginary_wavenumber_cm⁻¹": 53}, "end": {"hydrogen_is": "H on metal", "hydrogen": [{"nearest_O_Å": 2.509, "its_metals": "Zn at 1.67 Å (4 O), Zn at 1.71 Å (4 O)", "Bader_charge_e": -0.42}]}, "end_over_the_start_eV": {"r²SCAN": 0.1, "HSE06": 0.18, "DD-PBE0": 0.18, "HISS": 0.33, "HSE06, relaxed": 0.18}, "barrier_eV": {"r²SCAN": 1.02, "HSE06": 1.07, "DD-PBE0": 1.08, "HISS": 1.28, "HSE06, relaxed": 1.07}, "barrier's_range_across_methods": {"eV": 0.27, "percent_of_their_mean": 24}, "zero-point_change_eV": -0.03, "rates": {"100 °C": {"prefactor_THz": 32.0, "log10_of_the_rate_per_second": {"HSE06": -1.0, "DD-PBE0": -1.1, "HISS": -3.8, "HSE06, relaxed": -0.9}, "range_in_decades": 2.9, "H's_rate_over_D's": 0.9}, "250 °C": {"prefactor_THz": 33.0, "log10_of_the_rate_per_second": {"HSE06": 3.2, "DD-PBE0": 3.1, "HISS": 1.2, "HSE06, relaxed": 3.2}, "range_in_decades": 2.0, "H's_rate_over_D's": 0.9}, "400 °C": {"prefactor_THz": 33.0, "log10_of_the_rate_per_second": {"HSE06": 5.5, "DD-PBE0": 5.4, "HISS": 3.9, "HSE06, relaxed": 5.5}, "range_in_decades": 1.6, "H's_rate_over_D's": 1.0}}, "notes": ["At the saddle, in r²SCAN, the highest filled level lies over the conduction edge or within 0.3 eV of it, so in a larger cell the band may take its electrons."]}, {"hop": "H moves among the metals", "saddles_on_the_way": 1, "H_moves_Å": [2.36], "film's_change": {"furthest_move": "O by 1.37 Å", "move_over_0.5_Å": "6 O and 2 Zn", "bonds_broken": "2 In–O and 5 Zn–O", "bonds_made": "3 In–O and 4 Zn–O"}, "saddle": {"its_unstable_mode_moves_most": "H", "hydrogen": [{"nearest_O_Å": 2.129, "its_metals": "Zn at 1.64 Å (4 O), Zn at 1.67 Å (3 O)", "Bader_charge_e": -0.4}], "atoms_within_3.5_Å_of_the_moving_H_xyz": "H 0.00 0.00 0.00; Zn 0.34 -1.60 0.14; Zn 0.36 0.56 -1.53; O 0.59 1.96 0.59; Zn -1.43 1.86 0.19; O -1.97 -1.40 -0.14; Zn 1.42 0.78 1.87; O 1.30 -1.22 1.82; O 0.94 -1.40 -1.94; O -1.47 1.37 -1.74; Zn -2.41 -0.39 -1.73; In -2.36 -0.88 1.83; O -1.32 1.75 2.48; O -3.12 0.98 0.71; O -0.02 -3.46 -0.08", "imaginary_wavenumber_cm⁻¹": 107}, "end": {"hydrogen_is": "H on metal", "hydrogen": [{"nearest_O_Å": 2.324, "its_metals": "Zn at 1.65 Å (3 O), Zn at 1.87 Å (4 O), Zn at 2.23 Å (4 O)", "Bader_charge_e": -0.42}]}, "end_over_the_start_eV": {"r²SCAN": 0.88, "HSE06": 0.94, "DD-PBE0": 0.94, "HISS": 1.06, "HSE06, relaxed": 0.94}, "barrier_eV": {"r²SCAN": 1.17, "HSE06": 1.26, "DD-PBE0": 1.27, "HISS": 1.43, "HSE06, relaxed": 1.26}, "barrier's_range_across_methods": {"eV": 0.25, "percent_of_their_mean": 20}, "zero-point_change_eV": -0.01, "rates": {"100 °C": {"prefactor_THz": 60.0, "log10_of_the_rate_per_second": {"HSE06": -3.3, "DD-PBE0": -3.3, "HISS": -5.5, "HSE06, relaxed": -3.2}, "range_in_decades": 2.3, "H's_rate_over_D's": 0.9}, "250 °C": {"prefactor_THz": 67.0, "log10_of_the_rate_per_second": {"HSE06": 1.7, "DD-PBE0": 1.6, "HISS": 0.1, "HSE06, relaxed": 1.7}, "range_in_decades": 1.6, "H's_rate_over_D's": 0.9}, "400 °C": {"prefactor_THz": 71.0, "log10_of_the_rate_per_second": {"HSE06": 4.4, "DD-PBE0": 4.4, "HISS": 3.2, "HSE06, relaxed": 4.4}, "range_in_decades": 1.3, "H's_rate_over_D's": 1.0}}, "notes": ["At the saddle, in r²SCAN, the highest filled level lies over the conduction edge or within 0.3 eV of it, so in a larger cell the band may take its electrons."]}]}], "note_on_the_runs": "A run of rough relaxations has up to four, with the time of all and the steps of the longest.", "run_times": ["rough r²SCAN relaxations of a search, in our DFT code, 16 runs (151 atoms): 58 to 350 s each on 8 vCPUs (AMD EPYC).", "rough r²SCAN bands, with their saddles and descents, in our DFT code, 54 runs (151 atoms): 72 to 1,861 s each on 8 vCPUs (AMD EPYC, Intel Xeon).", "r²SCAN saddle search and single point, in our DFT code, 6 runs (151 atoms): 160 to 418 s each on 8 vCPUs (AMD EPYC, Intel Xeon).", "single points in HSE06, DD-PBE0, HISS, with the search for lower states, in our DFT code, 10 runs (151 atoms): 449 to 5,271 s each on 16 vCPUs (AMD EPYC, Intel Xeon).", "HSE06 saddle search and single point, in our DFT code, 5 runs (151 atoms): 382 to 3,224 s each on 16 vCPUs (AMD EPYC, Intel Xeon).", "r²SCAN relaxation and single point, in our DFT code, 5 runs (151 atoms): 127 to 536 s each on 8 vCPUs (AMD EPYC, Intel Xeon).", "HSE06 relaxation and single point, in our DFT code, 5 runs (151 atoms): 251 to 683 s each on 16 vCPUs (AMD EPYC, Intel Xeon).", "the whole cell's rough r²SCAN force constants, by finite differences, in our DFT code, 7 runs (151 atoms): 7,529 to 32,863 s each on 4 vCPUs (AMD EPYC, Intel Xeon).", "the whole cell's rough r²SCAN force constants, by finite differences, in our DFT code (151 atoms): 161 s on one H100.", "single points in r²SCAN, HSE06, DD-PBE0, HISS, with the search for lower states, in our DFT code, 3 runs (151 atoms): 36 to 38 s each on one H100."]}